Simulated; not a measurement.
{"formula": "V5Fe4Co", "space_group": "P4/mmm", "property": "magnetocrystalline anisotropy and orbital moments", "method": {"name": "r²SCAN with spin–orbit coupling, in the projected form, by second variation, summed by tetrahedra", "program": "dft", "known_error": "On 20 ferromagnetic metals in our tests, given their measured structures and orders, it had the measured easy direction for 16 and the anisotropy constant within a factor of two for 10, but another order can reverse its sign. r²SCAN has no unique form for spins that can tilt. On 60 random magnets with small cells, in the DFT code but with smearing, older PAW data and coarser k-meshes, the spin–orbit part in its multicollinear form, which we trust less, differed from the projected form's by a median of 21%, and had the other sign for 6. In the projected form, second variation came within 10% of self-consistent runs for 56 of the 58 of those that had both."}, "notes": ["The anisotropy is for 0 K, and includes the dipolar energy. We haven't tested the orbital moments against measurements.", "The remaining notes are on the crystal's structure and ground state.", "r²SCAN puts the magnetic metals Cr, Fe and Co too low in energy beside many of their compounds, so one that has been made can seem unstable, most of all where that element is among its competing phases.", "r²SCAN can give a metal moments that are too large, or that the real one lacks, and can choose the wrong order."], "structure": {"cell": {"a": 2.929, "c": 14.474}, "sites": [["V", "1a", 0, 0, 0], ["V", "2g", 0, 0, 0.2021], ["V", "2g", 0, 0, 0.4021], ["Fe", "2h", 0.5, 0.5, 0.102], ["Fe", "2h", 0.5, 0.5, 0.3047], ["Co", "1d", 0.5, 0.5, 0.5]], "relaxed_in": "r²SCAN", "starting_structure": "a calculated one from the Alexandria database"}, "values": {"anisotropy_constant_MJ_per_m3": 0.13, "anisotropy_energy_meV_per_magnetic_atom": 0.01, "easy_axis": "c", "direction_is_clear_of_the_k_point_error": true, "spin_magnetisation_T": 0.07, "orbital_moments_μB": {"spins along c": {"V1": -0.024, "V2": -0.024, "V3": -0.014, "Fe1": 0.043, "Fe2": 0.038, "Co": 0.038}, "spins along a": {"V1": -0.024, "V2": -0.024, "V3": -0.014, "Fe1": 0.041, "Fe2": 0.036, "Co": 0.04}}}, "ground_state": {"method": "r²SCAN", "program": "dft", "energy_above_hull_meV_per_atom": 78, "magnetic_order": "ferrimagnetic"}, "notes_on_the_results": {"notes": ["In the calculated order, spins are opposed in all of the Fe2–V3 pairs at 2.51 Å and in none of the Co–V3 pairs at 2.51 Å. An element's sites are numbered as they come in the structure. The real crystal's pattern can be another.", "Spin–orbit coupling is added to the collinear state by second variation. In r²SCAN the spin moments within atomic spheres are V1 −1.27, V2 −1.24, V3 −0.98, Fe1 2.40, Fe2 2.22, Co −1.41 μB. The magnetic atoms are taken to be those of V1, V2, V3, Fe1, Fe2 and Co.", "The easy axis is c. Spins at right angles to it, along a, cost 0.0103 meV per magnetic atom more, so K = 0.133 MJ/m³, to within about 0.018 from the k-points and how they are summed.", "In meV per magnetic atom, the energy along a less that along c is made of +0.0203 from spin–orbit coupling in second variation with smearing, +0.0022 from removing the smearing and −0.0122 from the dipolar fields between the atoms (without a sample's shape). Half the change in each element's spin–orbit energy is V +0.0098, Fe +0.0049, Co +0.0051. That splits what two elements cause together equally between them, and would add up to the first part if second order were exact.", "Orbital moments are means over a site's atoms, projected on orthogonalised (Löwdin) atomic orbitals, in second variation, and positive where parallel to the atom's spin.", "The anisotropy field 2|K|/M would be 5.1 T and the hardness 6.17, but no field, magnetic hardness or energy product is given as a value where μ₀M is under 0.2 T.", "The dipolar part is summed over the spin density of the run without spin–orbit coupling. It leaves out each atom's field on itself, taking an atom to be all the points that lie nearest to it. With touching spheres as the atoms, it would be −0.0118 meV per magnetic atom, in place of −0.0122.", "In its projected form, r²SCAN sees the spin density only along the direction that is being tested, so a tilt of the spins away from that direction has no exchange field.", "The finest k-mesh has 4,056 points. The directions' energies are summed on it by tetrahedra, which have no smearing but converge more slowly with the k-mesh. The density, the spin and orbital moments and the elements' shares have a Gaussian smearing of 0.1 eV. The PAW data and the cutoff, of 561 eV, are the defaults of the DFT code."]}, "run_times": {"this_property": ["r²SCAN single point (10 atoms, 507 k-points, spin-polarised): 89 s on 4 vCPUs (Intel Xeon).", "NumPy and SciPy, dipolar sum over the spin density: 12 s on 4 vCPUs (Intel Xeon).", "r²SCAN single point with force-theorem magnetic anisotropy, continued from the converged state (10 atoms, 507 k-points, 4,056-point k-mesh for the non-self-consistent bands, spin-polarised): 15 min on 4 vCPUs (Intel Xeon).", "Together these used 65 vCPU-minutes."]}}